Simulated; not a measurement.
{"step": "HI* → H* + I*", "covered_by": "dmpd*, 2 in the cell, or 1.3 a nm²", "abbreviations": {"dmpd": "2,4-dimethylpentadienyl, C7H11"}, "face": "Ru(0001)", "about": "Part of a network of reactions for the thermal atomic layer deposition of Ru on itself. The slab was cut from the crystal at rev-vdW-DF2's lattice (a = 2.711, c = 4.276 Å), and is 6.4 Å thick, with its lowest 50% of atoms held. In rev-vdW-DF2's tests of this slab with Cl, CO and an adatom, a finer k-mesh than the energies' moved an energy of adsorption by up to 0.01 eV (0.5%), a wider cell (where the site was the same) by 0.01 eV (0.6%), and more held layers by 0.07 eV (3.3%), where the percentages are of those energies' mean size.", "method": "Plane-wave PAW DFT in our DFT code. rev-vdW-DF2 made the structures and vibrations, from starts that learned potentials proposed, and r²SCAN+rVV10, optB88-vdW and RPBE are single points on those structures. optB88-vdW is close kin to rev-vdW-DF2, so their agreement shows little. RPBE has no dispersion, so it binds large fragments too weakly, to the slab and to each other. A star marks what is adsorbed. Energies are electronic, with no zero-point energy unless they say so. PET-MAD ran with D3 dispersion. The slab is Ru100, with its lowest 50 atoms held, in a cell of 1.59 nm² by 25 Å, with a dipole correction. Its k-mesh is 2×2 shifted for structures and 3×3 shifted for energies, which are extrapolated from a Gaussian smearing of 0.2 eV. Each energy had a search for lower electronic states. rev-vdW-DF2's also tested for a magnet, and the other methods have spin only where it found one. In a bond or a structure the slab's atoms are marked (s) and the layer's (l), and z is from the slab's highest atom under the layer alone. Atoms count as bonded within 1.22 times the sum of their covalent radii plus 0.1 Å, and hollows of different stacking aren't told apart. Wavenumbers are with the slab held still, so by the reduced mass the stretch of a bond to one of its atoms is too low, by up to about half where that atom is much the lighter. The layer is held still too, so the stretch of a heavy atom's bond to one of its light atoms can be several times too low. The layer's copies are spectators, and whatever the equation names is added to them. Every structure has that same count, which stay whole on the slab but are arranged anew, and its energy is taken against the layer alone, as its own search arranged it, which needn't be the lowest way. What is added can squeeze the spectators into the rest of a small cell, which can cost more than on a wide face at this coverage. Only a metal atom that is added, bare or in a complex, may bond to spectators, and not if one of its ligands is their like. Any other bond to one counts as another species, and so as another step. Whether such a layer would form, or last at a process's temperature, isn't tested here. Each reactant and product is at its lowest found, in a cell of its own with the whole layer.", "the_layer_alone_in_rev-vdW-DF2": {"copies_by_their_bonds": {"C to 1 Ru (×3); C to 3 Ru (×2); H to 1 Ru": 2}}, "search": "The learned potential PET-MAD began 18 scans and 40 guesses with the bonds half made, tried tops in 112 further arrangements of the spectators, and refined the lowest. DFT tried 2 of its lowest paths, and a lower one may exist. Moves between sites, of the spectators too, are taken to be faster than the step.", "known_errors": ["Against 15 barriers of small molecules on Ru, Rh, Ir and NiAl, derived from measurements (three are those of functionals that match molecular beams, one of them RPBE), the mean absolute error was 0.41 eV (46% of the mean size) in rev-vdW-DF2, 0.50 (55%) in r²SCAN+rVV10, 0.35 (39%) in optB88-vdW and 0.16 (18%) in RPBE. On average rev-vdW-DF2 put the 7 from the gas 0.56 eV (77%) too low, the 5 splittings on the surface 0.29 eV (31%) too low and the 3 recombinations 0.28 eV (22%) too high. In rev-vdW-DF2, 29 differences between them of over 0.2 eV (0.87 on average) were 58% off, and 86% had the right sign. So rev-vdW-DF2 missed our pass mark (0.2 eV and 25%, with differences under 50% off and 85% right in sign). RPBE met it. Trends between faces are barely tested. No measured case had a halogen, a precursor or a large ligand, or was on Mo or a silicide.", "That check is of clean faces. Among spectators only two values were checked, water's binding among O on Ru and CO's barrier to burning among O on Rh (with 0.44 of a layer, against the measured 0.5), and the mean absolute error was 0.18 eV (20% of the mean size) in rev-vdW-DF2, 0.33 (37%) in r²SCAN+rVV10, 0.18 (21%) in optB88-vdW and 0.27 (30%) in RPBE. These are too few for a pass.", "A lower arrangement may exist. A fragment that is no step's reactant has seldom had such a start.", "Of 161 random states and tops on covered faces, a search twice as long from another seed found one lower by over 0.1 eV for 29 (18%), by 1.12 eV at most, and only a higher one for 25. It found one for 1 of the 2 that had none.", "In 14 random cases with no spin in the narrower cells, VASP's r²SCAN+rVV10 gave the saddles' heights over their two ends within 0.008 eV of this program's on average (1.0% of their mean size), and 0.04 eV at worst."], "outcome": "The top is a saddle that was converged on DFT's forces, with a negative curvature along its mode. DFT relaxations from its two sides gave the structures before and after it. Those could stop at 0.05 eV/Å, so either may be a shelf and no true minimum. The saddle's mode hardly changes the reacting I–H distance, so it's mainly another motion, such as a turn, a slide or an approach to the slab.", "top_above_the_reactants_eV": {"covered": {"rev-vdW-DF2": 0.24, "r²SCAN+rVV10": 0.31, "optB88-vdW": 0.2, "RPBE": 0.21, "range": "0.11 eV, 46% of their mean size (0.11 eV without RPBE)"}}, "top_above_the_free_molecule_eV": {"covered": {"rev-vdW-DF2": -0.58, "r²SCAN+rVV10": -0.61, "optB88-vdW": -0.6, "RPBE": 0.12, "range": "0.73 eV, 153% of their mean size (0.03 eV without RPBE)", "signs": "differ, but only by RPBE's"}}, "top_above_the_products_eV": {"covered": {"rev-vdW-DF2": 2.5, "r²SCAN+rVV10": 2.77, "optB88-vdW": 2.43, "RPBE": 2.41, "range": "0.36 eV, 14% of their mean size (0.34 eV without RPBE)"}}, "reaction_energy_eV": {"covered": {"rev-vdW-DF2": -2.26, "r²SCAN+rVV10": -2.47, "optB88-vdW": -2.23, "RPBE": -2.2, "range": "0.27 eV, 12% of their mean size (0.24 eV without RPBE)", "signs": "agree"}}, "rates": {"about": "By transition-state theory, at kT/h over the highest in free energy of the top and the two sides, with no tunnelling, diffusion or count of equivalent paths. Where two fragments meet, a constant is per site, and is to be multiplied by both coverages. The adsorbate's atoms vibrate harmonically on a rigid slab, with imaginary modes and those under 50 cm⁻¹ raised to that, which understates the entropy of what is loosely bound. They leave out the layer's own vibrations and the entropy of its arrangements.", "°C": [200, 300, 400], "forward": {"rev-vdW-DF2_zero_point_change_to_the_top_eV": -0.03, "rev-vdW-DF2_prefactor_over_the_top_at_300_°C_per_s": "5.0e+12", "log10_rate_constant_per_s": {"rev-vdW-DF2": [10.4, 10.8, 11.1], "r²SCAN+rVV10": [9.7, 10.2, 10.6], "optB88-vdW": [10.9, 11.2, 11.4], "RPBE": [10.7, 11.1, 11.3], "range": [1.2, 1.0, 0.8], "range_without_RPBE": [1.2, 1.0, 0.8]}}, "backward": {"rev-vdW-DF2_zero_point_change_to_the_top_eV": -0.06, "rev-vdW-DF2_prefactor_over_the_top_at_300_°C_per_s": "1.8e+13", "log10_rate_constant_per_s": {"rev-vdW-DF2": [-12.9, -8.3, -5.0], "r²SCAN+rVV10": [-15.8, -10.6, -7.0], "optB88-vdW": [-12.1, -7.6, -4.4], "RPBE": [-11.9, -7.5, -4.3], "range": [3.9, 3.1, 2.7], "range_without_RPBE": [3.7, 3.0, 2.6]}}, "from_the_gas": {"about": "Of an ideal gas that is trapped at every collision, and then either leaves or takes this step, on 15 sites a nm². It assumes a free way to where the path begins, which may be a ready hole in the layer, so the real chance may be orders of magnitude lower.", "collisions_per_site_and_s_at_10_Pa": [7100.0, 6500.0, 6000.0], "log10_chance_per_collision_if_the_way_in_is_free": {"rev-vdW-DF2": [0.0, 0.0, 0.0], "r²SCAN+rVV10": [0.0, 0.0, 0.0], "optB88-vdW": [0.0, 0.0, 0.0], "RPBE": [-3.6, -3.3, -3.1], "range": [3.6, 3.3, 3.1], "range_without_RPBE": [0.0, 0.0, 0.0]}}}, "in_rev-vdW-DF2": {"apart": {"HI*": "I to 3 Ru", "H*": "H to 3 Ru", "I*": "I to 3 Ru"}, "along_the_path": {"before": {"eV_against_the_top_on_the_structures_mesh": -0.09, "parting_I1–H2_Å": 1.76, "bonded": "I to 3 Ru"}, "top": {"eV_against_the_top_on_the_structures_mesh": 0.0, "parting_I1–H2_Å": 1.77, "bonded": "I to 3 Ru"}, "after": {"eV_against_the_top_on_the_structures_mesh": -2.37, "parting_I1–H2_Å": 4.27, "bonded": "I to 3 Ru; H to 3 Ru"}}, "at_the_top": {"bonds_to_the_slab_Å": {"I1–Ru(s)": [2.66, 2.69, 3.19]}, "own_bonds_Å": {"I1–H2": 1.77}, "bader_charge_e": 0.03, "bader_charges_e": {"I1": 0.14, "H2": -0.11}, "work_function_eV": {"the_layer_alone": 3.85, "with_it": 3.77}, "wavenumbers_cm-1": "514i 40 68 116 336 1319", "to_the_nearest_spectators_Å": ["H2–H(l) 1.93", "I1–H(l) 4.15"]}}, "notes": ["Some of the clean face's values are from a cell of another width.", "The clean face's top is no saddle."], "doubts": ["The barrier to getting through the layer from the gas has no estimate here, and may be what limits this step.", "Some of these results are doubtful; see the notes after them."], "notes_on_the_results": {"doubts": ["In rev-vdW-DF2 1 of 4 starts of HI* didn't stay as they were."]}, "run_times": ["a search for a fragment's layers with the learned potential PET-MAD (244 atoms): 5,777 s on 16 vCPUs (AMD EPYC).", "anneals by molecular dynamics, and relaxations with a learned potential, and not DFT (136 atoms): 109 s on one shared H100.", "relaxations with a learned potential, and not DFT (136 atoms): 1 s on one shared H100.", "rev-vdW-DF2 relaxation of a slab in our DFT code, 4 runs (136 atoms): 282 to 364 s each on 16 vCPUs (AMD EPYC).", "rev-vdW-DF2 single point on a slab in our DFT code, with a search for lower electronic states, 4 runs (136 to 138 atoms): 92 to 1,024 s each on 16 vCPUs (AMD EPYC).", "a search for a fragment's poses with the learned potential PET-MAD (102 atoms): 327 s on 16 vCPUs (Intel Xeon).", "a search for a step's saddles with the learned potential PET-MAD, 2 runs (102 to 138 atoms): 1,459 to 2,024 s each on 16 vCPUs (AMD EPYC, Intel Xeon).", "a search for a fragment's poses among spectators with the learned potential PET-MAD (138 atoms): 408 s on 16 vCPUs (Intel Xeon).", "rev-vdW-DF2 search for a saddle and its ends in our DFT code, with the learned potential PET-MAD choosing the steps (138 atoms): 2,138 s on 16 vCPUs (AMD EPYC).", "r²SCAN+rVV10 single point on a slab in our DFT code, with a search for lower electronic states, 2 runs (136 to 138 atoms): 423 to 489 s each on 16 vCPUs (AMD EPYC).", "optB88-vdW single point on a slab in our DFT code, with a search for lower electronic states, 2 runs (136 to 138 atoms): 145 to 179 s each on 16 vCPUs (AMD EPYC, Intel Xeon).", "RPBE single point on a slab in our DFT code, with a search for lower electronic states, 2 runs (136 to 138 atoms): 72 to 117 s each on 16 vCPUs (AMD EPYC).", "rev-vdW-DF2 force constants of an adsorbate by finite differences in our DFT code (138 atoms): 1,347 s on 16 vCPUs (Intel Xeon)."]}